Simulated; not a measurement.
{"formula": "Cu2VO3(PO4)", "space_group": "Cm", "property": "infrared spectrum", "method": {"name": "r²SCAN, from the harmonic vibrations at Γ and the Born charges, with those charges from Berry phases, and with the electronic permittivity in HSE06", "program": "dft", "known_error": "In our tests of r²SCAN on 200 measured infrared and Raman lines of 41 crystals, half of the frequencies were within 1.6% and nine in ten within 7%, soft ones worst, but no intensity was compared with a measurement; none of those tests was on a magnet."}, "notes": ["In our tests HSE06's electronic permittivity was 5% below the measured one in MnO, and 7 to 25% below PBEsol+U's in four oxides.", "By symmetry, the optical modes are 17A′ + 13A″, seen in both Raman and infrared spectra.", "Only a few kinds of bond are examined in naming a mode's motion, so it may also stretch others.", "The lines are at their harmonic, transverse frequencies. Stability away from Γ wasn't calculated. Intensities are areas, averaged over directions and for a mole of the formula as it's written. A relative one has the largest as 100. Brackets give the direction of the field that is absorbed. Only the main shares of the kinetic energy are given.", "The remaining notes are on the crystal's structure and ground state.", "r²SCAN can choose the wrong magnetic order, or give one to a crystal that really has none."], "caution": "The crystal's structure or ground state is in some doubt; see the notes after the results.", "structure": {"cell": {"a": 7.282, "b": 8.116, "c": 4.823, "beta": 112.05}, "sites": [["Cu", "4b", 0, 0.1851, 0], ["V", "2a", 0.3064, 0, 0.5978], ["P", "2a", 0.7028, 0, 0.4132], ["O", "2a", 0.1126, 0, 0.2523], ["O", "2a", 0.5268, 0, 0.5238], ["O", "2a", 0.8929, 0, 0.7058], ["O", "4b", 0.196, 0.3436, 0.2366], ["O", "4b", 0.2968, 0.1659, 0.7964]], "relaxed_in": "r²SCAN", "starting_structure": "a calculated one from the Open Quantum Materials Database"}, "values": {"infrared_active_lines": 30, "strongest_line_cm-1": 786, "its_intensity_km_per_mol": 2075, "total_intensity_km_per_mol": 10266, "highest_polar_longitudinal_frequency_cm-1": 1170, "lines": [{"frequency_cm-1": 64, "symmetry": "A″ (∥ b)", "relative_intensity": 0, "raman_active": true, "kinetic_energy": "Cu 87%"}, {"frequency_cm-1": 71, "symmetry": "A″ (∥ b)", "relative_intensity": 0, "raman_active": true, "kinetic_energy": "O 78%"}, {"frequency_cm-1": 87, "symmetry": "A′ (⊥ b)", "relative_intensity": 4, "raman_active": true, "kinetic_energy": "O 43%, Cu 42%"}, {"frequency_cm-1": 142, "symmetry": "A″ (∥ b)", "relative_intensity": 0, "raman_active": true, "kinetic_energy": "Cu 70%, O 27%"}, {"frequency_cm-1": 148, "symmetry": "A′ (⊥ b)", "relative_intensity": 2, "raman_active": true, "kinetic_energy": "O 67%, Cu 26%"}, {"frequency_cm-1": 167, "symmetry": "A″ (∥ b)", "relative_intensity": 1, "raman_active": true, "kinetic_energy": "O 75%"}, {"frequency_cm-1": 194, "symmetry": "A″ (∥ b)", "relative_intensity": 3, "raman_active": true, "kinetic_energy": "O 79%, Cu 18%"}, {"frequency_cm-1": 197, "symmetry": "A′ (⊥ b)", "relative_intensity": 0, "raman_active": true, "kinetic_energy": "Cu 54%, O 25%"}, {"frequency_cm-1": 254, "symmetry": "A″ (∥ b)", "relative_intensity": 0, "raman_active": true, "kinetic_energy": "O 77%, V 16%"}, {"frequency_cm-1": 259, "symmetry": "A′ (⊥ b)", "relative_intensity": 1, "raman_active": true, "kinetic_energy": "O 91%"}, {"frequency_cm-1": 282, "symmetry": "A′ (⊥ b)", "relative_intensity": 0, "raman_active": true, "kinetic_energy": "O 64%, Cu 19%"}, {"frequency_cm-1": 298, "symmetry": "A′ (⊥ b)", "relative_intensity": 12, "raman_active": true, "kinetic_energy": "O 60%, Cu 32%"}, {"frequency_cm-1": 339, "symmetry": "A′ (⊥ b)", "relative_intensity": 3, "raman_active": true, "kinetic_energy": "O 82%"}, {"frequency_cm-1": 365, "symmetry": "A′ (⊥ b)", "relative_intensity": 5, "raman_active": true, "kinetic_energy": "O 68%, V 18%"}, {"frequency_cm-1": 367, "symmetry": "A″ (∥ b)", "relative_intensity": 8, "raman_active": true, "kinetic_energy": "O 61%, Cu 26%"}, {"frequency_cm-1": 401, "symmetry": "A″ (∥ b)", "relative_intensity": 0, "raman_active": true, "kinetic_energy": "O 85%"}, {"frequency_cm-1": 405, "symmetry": "A′ (⊥ b)", "relative_intensity": 3, "raman_active": true, "kinetic_energy": "O 74%, V 17%"}, {"frequency_cm-1": 444, "symmetry": "A″ (∥ b)", "relative_intensity": 3, "raman_active": true, "kinetic_energy": "O 72%, Cu 20%"}, {"frequency_cm-1": 458, "symmetry": "A′ (⊥ b)", "relative_intensity": 16, "raman_active": true, "kinetic_energy": "O 59%, V 21%, Cu 19%"}, {"frequency_cm-1": 509, "symmetry": "A″ (∥ b)", "relative_intensity": 1, "raman_active": true, "kinetic_energy": "O 91%"}, {"frequency_cm-1": 514, "symmetry": "A′ (⊥ b)", "relative_intensity": 2, "raman_active": true, "kinetic_energy": "O 62%, P 34%"}, {"frequency_cm-1": 568, "symmetry": "A″ (∥ b)", "relative_intensity": 15, "raman_active": true, "kinetic_energy": "O 80%, P 19%"}, {"frequency_cm-1": 635, "symmetry": "A′ (⊥ b)", "relative_intensity": 10, "raman_active": true, "kinetic_energy": "P 51%, O 37%"}, {"frequency_cm-1": 786, "symmetry": "A′ (⊥ b)", "relative_intensity": 100, "raman_active": true, "kinetic_energy": "O 75%, V 23%"}, {"frequency_cm-1": 863, "symmetry": "A′ (⊥ b)", "relative_intensity": 55, "raman_active": true, "kinetic_energy": "O 82%"}, {"frequency_cm-1": 887, "symmetry": "A″ (∥ b)", "relative_intensity": 74, "raman_active": true, "kinetic_energy": "O 70%, V 30%"}, {"frequency_cm-1": 949, "symmetry": "A′ (⊥ b)", "relative_intensity": 34, "raman_active": true, "kinetic_energy": "O 73%, P 24%", "motion": "stretches P–O"}, {"frequency_cm-1": 1016, "symmetry": "A′ (⊥ b)", "relative_intensity": 61, "raman_active": true, "kinetic_energy": "O 76%, P 24%", "motion": "stretches P–O"}, {"frequency_cm-1": 1036, "symmetry": "A′ (⊥ b)", "relative_intensity": 25, "raman_active": true, "kinetic_energy": "O 92%", "motion": "stretches P–O"}, {"frequency_cm-1": 1095, "symmetry": "A″ (∥ b)", "relative_intensity": 58, "raman_active": true, "kinetic_energy": "O 59%, P 41%", "motion": "stretches P–O"}]}, "ground_state": {"method": "r²SCAN", "program": "dft", "energy_above_hull_meV_per_atom": 8, "magnetic_order": "antiferromagnetic"}, "notes_on_the_results": {"notes": ["The Born charges, as means over directions and each element's atoms, are 2.17 for Cu, 4.38 for V, 4.54 for P and −1.89 for O. A line's dipole needn't follow from the mean Born charges, since their principal values run from 1.47 to 2.68 for Cu and from −4.63 to −0.52 for O.", "The remaining notes are on the crystal's structure and ground state.", "The crystal's relaxation moved far from the starting structure.", "Without a U, the gap in r²SCAN of a compound with moments on an open d shell can be several times too narrow."]}, "run_times": {"this_property": ["r²SCAN finite-difference Γ-point phonons with their ground state (22 atoms, 108 k-points, spin-polarised): 21 min on 16 vCPUs (AMD EPYC).", "r²SCAN single point with Berry-phase polarisation, 39 runs (22 atoms, 240 k-points, spin-polarised): 41 to 90 s each on 16 vCPUs (AMD EPYC), summing to 44 min.", "HSE06 single point (22 atoms, 36 k-points, spin-polarised): 86 s on 16 vCPUs (AMD EPYC).", "HSE06 DFPT permittivity and Born charges with their ground state (22 atoms, 36 k-points, further k-points of its own for the field's response, spin-polarised): 9.1 min on 32 vCPUs (AMD EPYC).", "Together these used 23 vCPU-hours."]}}